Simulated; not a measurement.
{"formula": "Y2PS", "space_group": "R-3m", "property": "optical response and colour of a metal", "method": {"name": "r²SCAN", "program": "dft", "known_error": "In our tests on 21 metals, its reflectance near 633 nm missed the measured one by 4 percentage points in the median, but by 19 to 28 in copper, TiN and AuAl₂, and in an earlier test by 38 in VN."}, "notes": ["The spectrum is that of independent particles, without local fields or spin–orbit coupling. The free electrons' damping isn't calculated, but taken as 0.1 eV. The transitions between bands are smeared by 0.1 eV, and their lifetimes, which would smooth peaks and dips, are left out.", "A reflectance is a flat surface's at normal incidence, and the colour is that of its mirror reflection in daylight. They and ε are means over polarisations. The film is free-standing and has that mean ε, and the sunlight is AM1.5G. The sphere is far smaller than the wavelength, and a value for a range is a mean over photon energy. The dip is the lowest clear local minimum from 390 to 750 nm, and its place is only rough.", "The lowest plasmon is taken as the first energy at which ε₁ rises through zero with an ε₂ under 2, or under 5 if that zero is sharp. The strongest peak of energy loss can lie far higher."], "structure": {"cell": {"a": 3.965, "c": 19.459}, "sites": [["Y", "6c", 0, 0, 0.253], ["P", "3a", 0, 0, 0], ["S", "3b", 0, 0, 0.5]], "relaxed_in": "r²SCAN", "starting_structure": "a calculated one from the Materials Project"}, "values": {"unscreened_plasma_energy_of_free_electrons_eV": 5.18, "least_unscreened_plasma_energy_over_polarisations_eV": 4.89, "polarisation_of_plasmon_and_onset": "none, as they are those of the mean ε", "lowest_plasmon_eV": 1.86, "interband_onset_eV": 0.54, "width_of_clear_window_above_plasmon_eV": 0.41, "reflectance_percent": {"450 nm": 23, "550 nm": 13, "633 nm": 3, "650 nm": 6}, "permittivity_at_633_nm": {"ε1": 1.1, "ε2": 0.77}, "dip_in_reflectance": {"wavelength_nm": 630, "reflectance_percent": 3}, "interband_ε2": {"0.5 eV": 0.57, "0.75 eV": 5.0, "1 eV": 2.1, "1.25 eV": 1.1, "1.5 eV": 0.64, "2 eV": 0.42, "3 eV": 4.9, "5 eV": 7.1}, "colour_CIELAB": {"L*": 41, "a*": -10, "b*": -23, "C*": 25}, "sunlight_absorbed_by_an_opaque_piece_percent": 47, "daylight_through_a_10_nm_film_percent": 85, "width_of_hyperbolic_range_eV": 0.0, "absorption_of_a_small_sphere_in_water_um2_per_um3": {"400 to 700 nm": 8.5, "700 to 1350 nm": 33}, "mean_interband_ε2_from_800_to_2500_nm": 2.1}, "ground_state": {"method": "r²SCAN", "program": "dft", "energy_above_hull_meV_per_atom": 0, "magnetic_order": "none"}, "notes_on_the_results": {"notes": ["The free electrons' plasma energy is 5.18 eV (5.3 across c and 4.9 along c). With the transitions between bands, the lowest plasmon lies at 1.86 eV, where the mean ε₁ rises through zero and ε₂, with the free electrons' part, is 0.84.", "Up to 8 eV, the mean ε₂ of the transitions between bands has local peaks of 4.8 at 0.8 eV and 7.8 at 6.7 eV. It first reaches 1 at 0.54 eV. It stays under 1 from the plasmon up to 2.27 eV, which is a clear window of 0.41 eV.", "At 633 nm, depending on the polarisation, it reflects 2% across c and 5% along c, a contrast of 3 points.", "Between 0.5 and 5 eV, a small sphere of it in water absorbs with its most prominent peak at 1.60 eV, where its cross-section for each volume is 158 μm² per μm³ and ε is −3.4 + 0.88i for the polarisation that absorbs most. The sphere's plasmon needs ε₁ near −3.5 and a small ε₂.", "From 6.89 eV to 7.69 eV, ε₁ is negative for one polarisation and positive for another. But to count as hyperbolic it has to be larger in size than ε₂ in both, and no such range is 0.05 eV wide. Within that stretch it comes nearest at 7.38 eV, where ε is −0.95 + 6.8i across c and 1.0 + 7.2i along c."]}, "run_times": {"this_property": ["r²SCAN single point with independent-particle optics (4 atoms, 864 k-points, 36 empty bands): 23 min on 4 vCPUs (AMD EPYC)."]}}